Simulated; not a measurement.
{"formula": "BaCoN3", "space_group": "C2/m", "property": "infrared spectrum", "method": {"name": "r²SCAN, from the harmonic vibrations at Γ and the Born charges, with those charges from Berry phases, and with the electronic permittivity in HSE06", "program": "dft", "known_error": "In our tests of r²SCAN on 200 measured infrared and Raman lines of 41 crystals, half of the frequencies were within 1.6% and nine in ten within 7%, soft ones worst, but no intensity was compared with a measurement; none of those tests was on a magnet."}, "notes": ["In our tests HSE06's electronic permittivity was 5% below the measured one in MnO, and 7 to 25% below PBEsol+U's in four oxides.", "By symmetry, the optical modes are 10Ag + 5Bg, seen in Raman spectra alone; and 4Au + 8Bu, seen in infrared spectra alone.", "Only a few kinds of bond are examined in naming a mode's motion, so it may also stretch others.", "The magnetic order has less symmetry than the atoms, and the modes are averaged over its domains, so any splitting that it causes is left out.", "The lines are at their harmonic, transverse frequencies. Stability away from Γ wasn't calculated. Intensities are areas, averaged over directions and for a mole of the formula as it's written. A relative one has the largest as 100, and is null where symmetry forbids the line. Brackets give the direction of the field that is absorbed. Only the main shares of the kinetic energy are given.", "The remaining notes are on the crystal's structure and ground state.", "r²SCAN can choose the wrong magnetic order, or give one to a crystal that really has none."], "caution": "The crystal's structure or ground state is in some doubt; see the notes after the results.", "structure": {"cell": {"a": 11.486, "b": 4.349, "c": 7.682, "beta": 100.87}, "sites": [["Ba", "4i", 0.1762, 0, 0.2788], ["Co", "4i", 0.4651, 0, 0.3585], ["N", "4i", 0.3541, 0, 0.993], ["N", "4i", 0.3803, 0, 0.533], ["N", "4i", 0.4032, 0, 0.1402]], "relaxed_in": "r²SCAN", "starting_structure": "a calculated one from the Open Quantum Materials Database"}, "values": {"infrared_active_lines": 12, "strongest_line_cm-1": 1805, "its_intensity_km_per_mol": 8343, "total_intensity_km_per_mol": 9188, "highest_polar_longitudinal_frequency_cm-1": 1932, "lines": [{"frequency_cm-1": 78, "symmetry": "Bg", "relative_intensity": null, "raman_active": true, "kinetic_energy": "Ba 89%"}, {"frequency_cm-1": 85, "symmetry": "Bg", "relative_intensity": null, "raman_active": true, "kinetic_energy": "Co 64%, N 32%"}, {"frequency_cm-1": 86, "symmetry": "Ag", "relative_intensity": null, "raman_active": true, "kinetic_energy": "Ba 96%"}, {"frequency_cm-1": 106, "symmetry": "Ag", "relative_intensity": null, "raman_active": true, "kinetic_energy": "Ba 98%"}, {"frequency_cm-1": 114, "symmetry": "Bu (⊥ b)", "relative_intensity": 1, "raman_active": false, "kinetic_energy": "N 41%, Ba 31%, Co 28%"}, {"frequency_cm-1": 119, "symmetry": "Au (∥ b)", "relative_intensity": 0, "raman_active": false, "kinetic_energy": "Co 53%, Ba 38%"}, {"frequency_cm-1": 121, "symmetry": "Bu (⊥ b)", "relative_intensity": 0, "raman_active": false, "kinetic_energy": "N 64%, Ba 26%"}, {"frequency_cm-1": 123, "symmetry": "Au (∥ b)", "relative_intensity": 0, "raman_active": false, "kinetic_energy": "N 90%", "motion": "shifts N₂ groups"}, {"frequency_cm-1": 161, "symmetry": "Ag", "relative_intensity": null, "raman_active": true, "kinetic_energy": "N 75%, Co 22%", "motion": "shifts N₂ groups"}, {"frequency_cm-1": 166, "symmetry": "Bu (⊥ b)", "relative_intensity": 1, "raman_active": false, "kinetic_energy": "Co 53%, Ba 27%, N 20%"}, {"frequency_cm-1": 168, "symmetry": "Bg", "relative_intensity": null, "raman_active": true, "kinetic_energy": "N 81%", "motion": "shifts N₂ groups"}, {"frequency_cm-1": 200, "symmetry": "Ag", "relative_intensity": null, "raman_active": true, "kinetic_energy": "Co 50%, N 48%"}, {"frequency_cm-1": 237, "symmetry": "Bg", "relative_intensity": null, "raman_active": true, "kinetic_energy": "N 98%"}, {"frequency_cm-1": 325, "symmetry": "Ag", "relative_intensity": null, "raman_active": true, "kinetic_energy": "N 52%, Co 48%"}, {"frequency_cm-1": 360, "symmetry": "Au (∥ b)", "relative_intensity": 1, "raman_active": false, "kinetic_energy": "N 92%"}, {"frequency_cm-1": 407, "symmetry": "Ag", "relative_intensity": null, "raman_active": true, "kinetic_energy": "N 88%", "motion": "turns N₂ groups"}, {"frequency_cm-1": 447, "symmetry": "Au (∥ b)", "relative_intensity": 0, "raman_active": false, "kinetic_energy": "N 92%", "motion": "turns N₂ groups"}, {"frequency_cm-1": 472, "symmetry": "Bg", "relative_intensity": null, "raman_active": true, "kinetic_energy": "N 86%", "motion": "turns N₂ groups"}, {"frequency_cm-1": 495, "symmetry": "Bu (⊥ b)", "relative_intensity": 0, "raman_active": false, "kinetic_energy": "N 100%"}, {"frequency_cm-1": 506, "symmetry": "Bu (⊥ b)", "relative_intensity": 2, "raman_active": false, "kinetic_energy": "N 99%"}, {"frequency_cm-1": 539, "symmetry": "Ag", "relative_intensity": null, "raman_active": true, "kinetic_energy": "N 86%", "motion": "stretches Co–N"}, {"frequency_cm-1": 623, "symmetry": "Ag", "relative_intensity": null, "raman_active": true, "kinetic_energy": "N 63%, Co 37%"}, {"frequency_cm-1": 624, "symmetry": "Bu (⊥ b)", "relative_intensity": 0, "raman_active": false, "kinetic_energy": "N 63%, Co 37%", "motion": "stretches Co–N"}, {"frequency_cm-1": 722, "symmetry": "Ag", "relative_intensity": null, "raman_active": true, "kinetic_energy": "N 87%", "motion": "stretches Co–N"}, {"frequency_cm-1": 738, "symmetry": "Bu (⊥ b)", "relative_intensity": 2, "raman_active": false, "kinetic_energy": "N 78%, Co 22%", "motion": "stretches Co–N"}, {"frequency_cm-1": 1805, "symmetry": "Bu (⊥ b)", "relative_intensity": 100, "raman_active": false, "kinetic_energy": "N 100%", "motion": "stretches N–N"}, {"frequency_cm-1": 1913, "symmetry": "Ag", "relative_intensity": null, "raman_active": true, "kinetic_energy": "N 100%", "motion": "stretches N–N"}]}, "ground_state": {"method": "r²SCAN", "program": "dft", "energy_above_hull_meV_per_atom": 0, "magnetic_order": "antiferromagnetic"}, "notes_on_the_results": {"notes": ["The Born charges, as means over directions and each element's atoms, are 2.77 for Ba, −0.94 for Co and −0.61 for N. A line's dipole needn't follow from the mean Born charges, since their principal values run from −1.65 to −0.47 for Co and from −7.75 to 7.76 for N.", "The remaining notes are on the crystal's structure and ground state.", "Without a U, the gap in r²SCAN of a compound with moments on an open d shell can be several times too narrow."]}, "run_times": {"this_property": ["r²SCAN finite-difference Γ-point phonons with their ground state (20 atoms, 120 k-points, spin-polarised): 16 min on 16 vCPUs (AMD EPYC).", "r²SCAN single point with Berry-phase polarisation, 31 runs (20 atoms, 150 k-points, spin-polarised): 40 s to 2.1 min each on 16 vCPUs, summing to 36 min.", "HSE06 single point (20 atoms, 24 k-points, spin-polarised): 37 s on 16 vCPUs (AMD EPYC).", "HSE06 DFPT permittivity and Born charges with their ground state (20 atoms, 24 k-points, further k-points of its own for the field's response, spin-polarised): 7.5 min on 32 vCPUs (AMD EPYC).", "Together these used 18 vCPU-hours."]}}